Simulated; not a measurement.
{"formula": "WN", "space_group": "Cm", "property": "surface energy and work function", "of": {"face": "(0 0 1)", "terminations": ["N, with W at 0.30 Å beneath it as cut", "W, with N at 0.45 Å beneath it as cut"]}, "method": {"name": "r²SCAN on a slab", "program": "dft", "known_error": "In our r²SCAN tests, work functions were 0.2 eV too low on average and up to 0.7 (37 faces of 16 crystals), and five elements' mean surface energies within 21% of measurement; compounds' are untested."}, "notes": ["The surface stress is rough: in our test on one face of a metal, it went from 0.8 to 1.9 N/m with the mesh and the thickness.", "The cut breaks 19.2 W–W (2.78 Å) and 9.6 W–N (2.15 Å) bonds per nm², for the two new faces together.", "The slab's two sides differ, so its energy and stress are their means, and any pair of numbers is in the order of the terminations.", "The slab is bare and stoichiometric. A learned potential (PET-OMat) chose its cut and starting positions, from which r²SCAN relaxed it, with its middle held. A reconstruction may have been missed, and no other thickness was tried.", "The values leave out spin–orbit coupling."], "structure": {"cell": {"a": 7.153, "b": 2.914, "c": 4.268, "beta": 101.79}, "sites": [["W", "2a", 0, 0, 0], ["W", "2a", 0.3475, 0, 0.4525], ["N", "2a", 0.0587, 0, 0.5245], ["N", "2a", 0.7272, 0, 0.1075]], "relaxed_in": "r²SCAN", "starting_structure": "a calculated one from the Open Quantum Materials Database", "slab": {"atoms": 16, "thickness_A": 16.7, "surface_cell": {"a": 2.91, "b": 3.86, "gamma": 112.2}}}, "values": {"mean_surface_energy_J_per_m2": 2.7, "work_function_eV": [3.91, 4.07], "mean_tensile_surface_stress_averaged_over_directions_N_per_m": 4.1, "outer_atoms_move_out_from_slab_middle_A": [{"N": 0.0}, {"W": -0.09}]}, "measured": ["Measured on WN (phase not stated): work function 5 eV.", "Measured on WN (phase not stated): work function 5 eV (capacitor top electrode material)."], "ground_state": {"method": "r²SCAN", "program": "dft", "energy_above_hull_meV_per_atom": 31, "magnetic_order": "none"}, "notes_on_the_results": {"notes": ["The remaining notes are on the crystal's structure and ground state.", "The crystal lies 31 meV per atom above another structure of this formula, one from OQMD in space group Pm-3m."]}, "run_times": {"this_property": ["The learned potential PET-OMat, first guess at the structure, which DFT may not use (4 atoms): 6 s on 4 vCPUs (AMD EPYC).", "The learned potential PET-OMat, screening and relaxations of candidate slabs, 3 runs (at most 112 atoms): from 29 s (1 face) to 2.7 min (13 faces) on 16 vCPUs, summing to 3.8 min.", "r²SCAN relaxation in a fixed cell, 3 runs (cell with vacuum, 6 steps): from 24 s (16 atoms, 169 k-points) to 30 s (20 atoms, 91 k-points) on 16 vCPUs (AMD EPYC), summing to 79 s.", "r²SCAN single point, 6 runs: from 12 s (4 atoms, 4,693 k-points) to 41 s (20 atoms, 209 k-points, cell with vacuum) on 16 vCPUs (AMD EPYC), summing to 2.2 min.", "Together these used 2.0 vCPU-hours.", "These runs were for 3 cuts of its faces together."]}}